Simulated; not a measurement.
{"formula": "CsSrPuCl6", "space_group": "P-31c", "property": "relaxed structure and formation energy", "method": {"name": "r²SCAN+U (U = 1 eV on Pu)", "program": "dft", "known_error": "On 18 oxides and halides of Np and Pu in our tests, each left out of the fit of its elements' energies, it missed measured formation enthalpies by 0.04 eV per atom on average, but, partly against estimated enthalpies, it put some halides 0.05 to 0.27 too low."}, "notes": ["A learned potential took the relaxation's first steps, and DFT finished it. No distortion of lower symmetry was looked for, except any that an order of spins or orbitals brings, so the crystal may be unstable against one.", "The values with spin–orbit coupling rest on a further run, with no atom moved and the spins started along c. All the others leave it out.", "The hull is built from a list of measured and predicted phases of these elements, in the same method. Most of those were relaxed by a learned potential and then loosely by DFT, which in a few left the potential's cell as it was.", "The energies of the metals with a U, and of O₂, F₂ and Cl₂, each have a shift that is fitted to measured formation enthalpies.", "The density takes Pu's mass number as 244.", "The formation energy is relative to bcc Cs, fcc Sr (ferromagnetic in r²SCAN, unlike the real metal; the moments lower that metal by about 8 meV per Sr atom), Pu's fitted energy and Cl₂'s fitted energy.", "Our list of phases has no other structure of this formula, so none was compared.", "The moments on plutonium are the spins alone, without the orbital moment, which opposes the spin and is usually as large or larger. The real moments on plutonium, and their order, may be quite different, or they may vanish. With five 5f electrons plutonium's real moment is about 1 μB at most, and with six it is zero, so a larger spin here doesn't mean a larger real moment.", "Plutonium has no stable isotope, so this crystal is radioactive.", "The formation energy isn't corrected for spin–orbit coupling.", "In our tests on NpO₂ and PuO₂, the gap in r²SCAN+U was 0.9 to 1.4 eV too narrow (against the measured gaps in McCleskey et al., J. Appl. Phys. 113, 013515, 2013).", "With spin–orbit coupling a gap in r²SCAN+U is usually too narrow, so it needn't be nearer the real one than the gap without.", "r²SCAN+U can choose the wrong magnetic order, or give one to a crystal that really has none."], "caution": "Some of these results are doubtful; see the notes after them.", "values": {"formation_energy_eV_per_atom": -2.536, "energy_above_hull_meV_per_atom": 27, "band_gap_eV": 2.05, "gap_is_direct": true, "least_direct_gap_eV": 2.05, "density_g_per_cm3": 3.16, "volume_Å3_per_atom": 39.49, "magnetic_order": "ferromagnetic", "kind_of_order_is_decided_in_this_method": false, "net_moment_μB_per_formula_unit": 5.0, "band_gap_with_spin_orbit_eV": 1.89, "dimensions_of_bonding": 3, "is_polar": false, "nearest_neighbours_Å": {"Pu–Cl": 2.74, "Sr–Cl": 2.9, "Cs–Cl": 3.52}, "neighbours": {"Cs": "6 Cl at 3.52 Å [CsCl₆ octahedron]", "Sr": "6 Cl at 2.90 Å [SrCl₆ octahedron, angles 77 to 96°]", "Pu": "6 Cl at 2.74 Å [PuCl₆ octahedron, angles 83 to 96°]", "Cl": "1 Pu at 2.74 Å, 1 Sr at 2.90 Å and 1 Cs at 3.52 Å"}, "lowest_mixture_of_other_formulas": [{"formula": "Cs3PuCl6", "space_group": "C2/c", "share_of_atoms": 0.37, "formation_energy_eV_per_atom": -2.399, "structure_is_by_analogy": true}, {"formula": "SrCl2", "space_group": "Fm-3m", "share_of_atoms": 0.333, "formation_energy_eV_per_atom": -2.837, "structure_is_from": "the Materials Project"}, {"formula": "PuCl3", "space_group": "P6_3/m", "share_of_atoms": 0.296, "formation_energy_eV_per_atom": -2.461, "structure_is_from": "the Materials Project"}], "energy_above_that_mixture_meV_per_atom": 27}, "structure": {"cell": {"a": 7.485, "c": 14.653}, "sites": [["Cs", "2b", 0, 0, 0], ["Sr", "2c", "1/3", "2/3", 0.25], ["Pu", "2d", "2/3", "1/3", 0.25], ["Cl", "12i", 0.0155, 0.3827, 0.6444]], "relaxed_in": "r²SCAN+U (U = 1 eV on Pu)", "before_relaxation": {"source": "a calculated one from the Alexandria database", "space_group": "P-31c", "cell": {"a": 7.536, "c": 14.784}, "sites": [["Cs", "2b", 0, 0, 0], ["Sr", "2c", "1/3", "2/3", 0.25], ["Pu", "2d", "2/3", "1/3", 0.25], ["Cl", "12i", 0.0174, 0.3843, 0.646]]}}, "notes_on_the_results": {"notes": ["Through its 6 Cl, Sr shares edges with 3 Pu. Through its 6 Cl, Pu shares edges with 3 Sr. That count leaves out Cs.", "The magnetic order is undecided, since the lowest states are too close to rank with confidence. The spins lie 7.5 Å or more apart and hardly couple, so they would be paramagnetic at all but the lowest temperatures.", "An order of the f orbitals strains the crystal by up to 0.3% and shifts atoms by up to 0.04 Å, which is averaged out in the structure that is given.", "Occupations of the f shells' natural orbitals, out of 1 for each spin, with U = 1 eV on Pu: Pu, majority 1.00, 0.99 × 4, 0.07, 0.06 and minority 0.04 × 2, 0.03, 0.02, 0.01 × 2, 0.00. These 5f orbitals are found without spin–orbit coupling, which would mix them, so the real states are combinations of them.", "The electrons with a U may settle in several states, and this is the lowest that a search found in this cell. The orbitals with a U have less symmetry than the starting structure, and the atoms were free to follow.", "The band gap is direct, at M. Both edges of the gap belong to the majority spin. The valence bands are as high at L, to within 0.01 eV."]}, "run_times": {"relaxation_and_ground_state": ["The learned potential PET-OMat, first guess at the structure, which DFT may not use (18 atoms): 13 s on 4 vCPUs (AMD EPYC).", "r²SCAN+U single point, 16 runs (18 atoms, spin-polarised): from 40 s (8 k-points, light settings) to 11 min (18 k-points) on 4 vCPUs, summing to 43 min.", "r²SCAN+U single point, 7 runs (36 atoms, spin-polarised, light settings): from 16 s (4 k-points) to 58 s (9 k-points) on 16 vCPUs, summing to 4.0 min.", "r²SCAN+U search for the lowest filling of the orbitals, 3 runs (18 atoms, 4 k-points, spin-polarised, light settings): 45 s to 5.3 min each on 4 vCPUs, summing to 9.6 min.", "r²SCAN+U relaxation, 5 runs (18 atoms, spin-polarised): from 61 s (18 k-points, 3 steps) to 7.0 min (18 k-points, 11 steps) on 16 vCPUs (AMD EPYC), summing to 16 min.", "r²SCAN+U single point with band energies, 3 runs (18 atoms, spin-polarised): from 21 s (8 k-points, bands at 11 k-points) to 2.9 min (60 k-points, bands at 55 k-points) on 16 vCPUs, summing to 5.7 min.", "r²SCAN+U+SOC single point with band energies, 2 runs (18 atoms, 8 k-points): 4.5 min (bands at 11 k-points) and 20 min (with a search for the band edges over many further k-points) on 16 vCPUs (Intel Xeon).", "Together these used 17 vCPU-hours."]}}